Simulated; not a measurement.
{"material": "amorphous Al₀.₆Ga₀.₄O₁.₅ on SiGe₃", "family": "amorphous insulators on silicon, germanium and other cubic channels", "design": {"channel": "SiGe3", "host": "Al", "guest": "Ga", "share": 0.4, "nitrogen": 0}, "what": "one cell of amorphous Al₀.₆Ga₀.₄O₁.₅", "formula": "Al30Ga20O75", "method": "Quenched from the melt with the learned potential PET-MAD, which also gave the vibrations, and relaxed with its cell in r²SCAN (our DFT code). The gap with vibrations is from one snapshot, so its difference from the gap at rest is noisy. A gap is at Γ. It passes over one filled level for every 20 anions, and up to as many empty ones that are spread over fewer than ten atoms. The optical permittivity is from r²SCAN in VASP.", "check_against_measurements": {"summary": "This method failed its check, against internal photoemission from one group on 12 channels and photoemission from seven groups on silicon. Between channels, a change in the insulator's conduction edge over the channel's valence edge was 0.68 eV off (root mean square), where 0.5 was allowed and predicting no change gives 0.70. A change of insulator was 0.69 eV off for electrons, against 0.64, and 0.87 for holes, against 0.92. Without silica, both were about twice as far off as predicting no change. Against internal photoemission, the conduction edges of insulators other than silica lay 0.5 eV too low on silicon, on average, and 0.5 eV too high on germanium. Barriers for holes were 0.7 eV too high on average, and Al₂O₃'s and HfO₂'s on silicon 0.9 to 2.3 eV too high. Nine of the alloy channels weren't compared, SiGe among them. The channel's gap, which the barrier for electrons subtracts, is unchecked, as are the density, the permittivity and the bonds.", "properties": {}}, "caveats": ["By our own rule, a cell is partly crystallised if its cations' strongest Bragg peak is over half a perfect crystal's. Glassy ones have 0.15 to 0.4 of it, and some lie between.", "The hybrid's gaps of these glasses can miss those of real films by about 2 eV either way. Silica's is 9.9 eV against a measured 8.9 (Afanas'ev and Stesmans, 2000)."], "quench_ps": 14.1, "partly_crystallised": false, "density_g_cm3": 3.645, "optical_permittivity_zz": 2.823, "gap_ev": {"r2scan": 3.253, "hse06": 4.39, "dielectric_dependent_pbe0": 6.196, "dielectric_dependent_pbe0_with_vibrations": 6.051}, "cations": {"Al": {"anions_around": 4.3, "median_bond_angstrom": 1.784}, "Ga": {"anions_around": 4.4, "median_bond_angstrom": 1.897}}, "largest_force_left_ev_angstrom": 0.025, "structure_from_learned_potential": {"lattice_angstrom": [[11.607, 0.0, 0.0], [0.0, 11.607, 0.0], [0.0, 0.0, 11.607]], "sites_fractional": [["O", 0.8971, 0.804, 0.8414], ["O", 0.0148, 0.2646, 0.4619], ["Ga", 0.3577, 0.1774, 0.7563], ["O", 0.9068, 0.8697, 0.5945], ["Al", 0.5948, 0.0486, 0.7642], ["O", 0.9129, 0.3773, 0.1127], ["O", 0.9398, 0.0879, 0.2725], ["Al", 0.4529, 0.0627, 0.5833], ["Al", 0.0529, 0.9255, 0.5757], ["O", 0.2412, 0.3999, 0.0298], ["O", 0.6935, 0.0308, 0.2735], ["O", 0.3558, 0.8039, 0.3329], ["Ga", 0.6872, 0.7296, 0.4876], ["Al", 0.2057, 0.8012, 0.3717], ["O", 0.5228, 0.3486, 0.865], ["Al", 0.0154, 0.9472, 0.2326], ["O", 0.5913, 0.604, 0.0122], ["Ga", 0.8793, 0.7409, 0.7019], ["O", 0.3084, 0.2935, 0.8483], ["Al", 0.2395, 0.9711, 0.776], ["O", 0.041, 0.0497, 0.4933], ["O", 0.1335, 0.5413, 0.843], ["O", 0.7025, 0.4919, 0.2372], ["Al", 0.6006, 0.9782, 0.0102], ["O", 0.5213, 0.7076, 0.8003], ["O", 0.1773, 0.4199, 0.4213], ["Al", 0.4737, 0.8498, 0.7681], ["O", 0.546, 0.9435, 0.8727], ["O", 0.8004, 0.6449, 0.4096], ["O", 0.7006, 0.5138, 0.782], ["O", 0.0059, 0.943, 0.083], ["Al", 0.6165, 0.6224, 0.7176], ["Al", 0.8512, 0.717, 0.2823], ["O", 0.3244, 0.8454, 0.7406], ["O", 0.5504, 0.9113, 0.1456], ["O", 0.7158, 0.319, 0.6731], ["Al", 0.297, 0.3301, 0.4077], ["Ga", 0.5938, 0.3941, 0.738], ["O", 0.3774, 0.539, 0.4057], ["O", 0.9289, 0.1798, 0.6851], ["Al", 0.8406, 0.3009, 0.0046], ["O", 0.5593, 0.2505, 0.2651], ["Ga", 0.6838, 0.3381, 0.204], ["Ga", 0.7723, 0.1923, 0.7493], ["O", 0.3983, 0.0917, 0.2422], ["O", 0.084, 0.7341, 0.6975], ["Ga", 0.6243, 0.6136, 0.161], ["O", 0.1493, 0.0307, 0.2749], ["Ga", 0.5522, 0.0756, 0.224], ["O", 0.2639, 0.1689, 0.0904], ["Al", 0.3862, 0.3894, 0.9421], ["O", 0.5533, 0.6495, 0.4584], ["Al", 0.0235, 0.4189, 0.4738], ["Al", 0.9618, 0.486, 0.2028], ["O", 0.3667, 0.5413, 0.9262], ["O", 0.5044, 0.1613, 0.6999], ["O", 0.0992, 0.968, 0.7147], ["O", 0.5638, 0.1156, 0.0623], ["O", 0.719, 0.7347, 0.2064], ["O", 0.6959, 0.3204, 0.0451], ["O", 0.7468, 0.9486, 0.0456], ["Al", 0.2649, 0.0431, 0.1804], ["Al", 0.2111, 0.5427, 0.967], ["O", 0.3119, 0.0647, 0.6501], ["O", 0.4851, 0.6733, 0.22], ["O", 0.3944, 0.7682, 0.9993], ["Al", 0.9803, 0.1768, 0.8288], ["Ga", 0.228, 0.7609, 0.6395], ["O", 0.2586, 0.1899, 0.43], ["O", 0.0934, 0.5218, 0.5759], ["O", 0.2911, 0.9057, 0.1225], ["Ga", 0.1121, 0.6626, 0.2069], ["Ga", 0.118, 0.1546, 0.3775], ["O", 0.6896, 0.8804, 0.4627], ["Al", 0.583, 0.2457, 0.9726], ["Al", 0.9418, 0.23, 0.197], ["Al", 0.2431, 0.8118, 0.0102], ["O", 0.8779, 0.8675, 0.2756], ["O", 0.1869, 0.6749, 0.0577], ["O", 0.801, 0.2556, 0.2785], ["O", 0.4281, 0.3494, 0.49], ["Ga", 0.5511, 0.2658, 0.4319], ["O", 0.6333, 0.4115, 0.4437], ["O", 0.883, 0.1697, 0.0674], ["Al", 0.223, 0.5574, 0.4746], ["Ga", 0.7742, 0.9645, 0.5606], ["O", 0.5318, 0.5115, 0.6446], ["Al", 0.07, 0.5817, 0.7159], ["Ga", 0.7828, 0.4785, 0.4068], ["O", 0.5216, 0.9446, 0.6589], ["O", 0.814, 0.1039, 0.484], ["O", 0.3005, 0.6465, 0.5723], ["Ga", 0.0202, 0.8962, 0.843], ["O", 0.7287, 0.0434, 0.6921], ["O", 0.9162, 0.5826, 0.7222], ["O", 0.947, 0.6383, 0.198], ["O", 0.1041, 0.8194, 0.2597], ["O", 0.1763, 0.6508, 0.3609], ["O", 0.1717, 0.8523, 0.511], ["O", 0.5303, 0.1156, 0.4659], ["O", 0.315, 0.3467, 0.2542], ["Al", 0.5007, 0.4946, 0.4928], ["Al", 0.2282, 0.1985, 0.946], ["Al", 0.4711, 0.6504, 0.9413], ["O", 0.1703, 0.8838, 0.9009], ["Ga", 0.4227, 0.8143, 0.1656], ["O", 0.6583, 0.152, 0.8669], ["O", 0.7196, 0.7083, 0.6457], ["O", 0.935, 0.0368, 0.8695], ["O", 0.0907, 0.2185, 0.9093], ["O", 0.9336, 0.4553, 0.3459], ["O", 0.2944, 0.0777, 0.8702], ["O", 0.8657, 0.2819, 0.8588], ["Al", 0.9473, 0.1586, 0.5395], ["Al", 0.8046, 0.1122, 0.3343], ["O", 0.8699, 0.4336, 0.5412], ["O", 0.1106, 0.4988, 0.1813], ["Al", 0.1861, 0.3679, 0.1731], ["Ga", 0.7323, 0.8929, 0.1979], ["Al", 0.4327, 0.6732, 0.3641], ["Ga", 0.8893, 0.0188, 0.0191], ["Ga", 0.3971, 0.2411, 0.1742], ["Ga", 0.8194, 0.4608, 0.6861], ["O", 0.0854, 0.2657, 0.2298], ["O", 0.4616, 0.3125, 0.0524]]}, "structure_after_r2scan": {"lattice_angstrom": [[11.659, -0.061, -0.137], [-0.061, 11.553, 0.044], [-0.137, 0.044, 11.515]], "sites_fractional": [["O", 0.9008, 0.8041, 0.8446], ["O", 0.0183, 0.2617, 0.4632], ["Ga", 0.356, 0.1781, 0.7559], ["O", 0.9032, 0.8693, 0.5946], ["Al", 0.5925, 0.0489, 0.7621], ["O", 0.9123, 0.3794, 0.1114], ["O", 0.9409, 0.0883, 0.2701], ["Al", 0.4469, 0.0645, 0.5809], ["Al", 0.0514, 0.9191, 0.5777], ["O", 0.2419, 0.4013, 0.0295], ["O", 0.6957, 0.0324, 0.2726], ["O", 0.3571, 0.8029, 0.3343], ["Ga", 0.6904, 0.727, 0.4869], ["Al", 0.2073, 0.8025, 0.371], ["O", 0.5205, 0.3486, 0.8634], ["Al", 0.0158, 0.9467, 0.2304], ["O", 0.5905, 0.6051, 0.0128], ["Ga", 0.8788, 0.7411, 0.7046], ["O", 0.3064, 0.2949, 0.846], ["Al", 0.2377, 0.9716, 0.7766], ["O", 0.0404, 0.0457, 0.4941], ["O", 0.1344, 0.5453, 0.8407], ["O", 0.7037, 0.4915, 0.2386], ["Al", 0.5981, 0.9772, 0.0111], ["O", 0.5212, 0.7075, 0.7993], ["O", 0.1805, 0.417, 0.4261], ["Al", 0.4716, 0.8495, 0.7665], ["O", 0.5438, 0.944, 0.8716], ["O", 0.8046, 0.6437, 0.4131], ["O", 0.7027, 0.5106, 0.7832], ["O", 0.0021, 0.9451, 0.0791], ["Al", 0.6179, 0.6217, 0.7206], ["Al", 0.8539, 0.7157, 0.2839], ["O", 0.3217, 0.8455, 0.7436], ["O", 0.5506, 0.9108, 0.148], ["O", 0.711, 0.3174, 0.669], ["Al", 0.2992, 0.329, 0.4089], ["Ga", 0.5933, 0.3915, 0.7368], ["O", 0.377, 0.5386, 0.4087], ["O", 0.9268, 0.1828, 0.685], ["Al", 0.8367, 0.3056, 0.0018], ["O", 0.5618, 0.2502, 0.2657], ["Ga", 0.6848, 0.3379, 0.2034], ["Ga", 0.7703, 0.1913, 0.7455], ["O", 0.4, 0.0908, 0.2427], ["O", 0.0816, 0.737, 0.6887], ["Ga", 0.6236, 0.6132, 0.1634], ["O", 0.1503, 0.0291, 0.2753], ["Ga", 0.5529, 0.0758, 0.2245], ["O", 0.262, 0.169, 0.0919], ["Al", 0.3865, 0.3905, 0.9401], ["O", 0.5565, 0.6468, 0.456], ["Al", 0.0258, 0.4163, 0.476], ["Al", 0.9634, 0.4863, 0.2039], ["O", 0.3664, 0.5425, 0.9241], ["O", 0.5007, 0.1623, 0.6989], ["O", 0.096, 0.9704, 0.7165], ["O", 0.5621, 0.1149, 0.0609], ["O", 0.7194, 0.7338, 0.2099], ["O", 0.6943, 0.3219, 0.0436], ["O", 0.7436, 0.9471, 0.0462], ["Al", 0.2651, 0.0423, 0.1821], ["Al", 0.2131, 0.5435, 0.966], ["O", 0.3081, 0.0641, 0.6498], ["O", 0.4844, 0.6714, 0.2199], ["O", 0.395, 0.7698, 0.9981], ["Al", 0.9767, 0.183, 0.8305], ["Ga", 0.2282, 0.7601, 0.6388], ["O", 0.2611, 0.1873, 0.4311], ["O", 0.0934, 0.5221, 0.5749], ["O", 0.2923, 0.9054, 0.1235], ["Ga", 0.1132, 0.6625, 0.2056], ["Ga", 0.1188, 0.1516, 0.3797], ["O", 0.6881, 0.8782, 0.4581], ["Al", 0.5807, 0.2451, 0.9714], ["Al", 0.9424, 0.2314, 0.1945], ["Al", 0.2453, 0.8115, 0.0097], ["O", 0.881, 0.8671, 0.2764], ["O", 0.1903, 0.674, 0.0575], ["O", 0.8041, 0.2565, 0.2771], ["O", 0.4325, 0.347, 0.4898], ["Ga", 0.555, 0.2652, 0.4339], ["O", 0.636, 0.4118, 0.4455], ["O", 0.8798, 0.1727, 0.0633], ["Al", 0.2249, 0.5564, 0.4766], ["Ga", 0.771, 0.964, 0.5593], ["O", 0.5314, 0.5118, 0.6454], ["Al", 0.0682, 0.5843, 0.7124], ["Ga", 0.7867, 0.4764, 0.4098], ["O", 0.5163, 0.9448, 0.6559], ["O", 0.816, 0.1033, 0.4837], ["O", 0.3015, 0.6452, 0.5771], ["Ga", 0.0184, 0.9041, 0.8491], ["O", 0.7247, 0.0423, 0.69], ["O", 0.916, 0.5823, 0.7218], ["O", 0.9477, 0.6382, 0.1992], ["O", 0.1055, 0.8192, 0.2558], ["O", 0.1776, 0.6512, 0.362], ["O", 0.1724, 0.8537, 0.5099], ["O", 0.5305, 0.1146, 0.4668], ["O", 0.3159, 0.3472, 0.255], ["Al", 0.5036, 0.4931, 0.4925], ["Al", 0.2287, 0.1988, 0.9452], ["Al", 0.4706, 0.6523, 0.9404], ["O", 0.1698, 0.8858, 0.9026], ["Ga", 0.4231, 0.8143, 0.1667], ["O", 0.6583, 0.1536, 0.8653], ["O", 0.7193, 0.7085, 0.6481], ["O", 0.9286, 0.0419, 0.8682], ["O", 0.0914, 0.2203, 0.9083], ["O", 0.9356, 0.455, 0.3479], ["O", 0.2947, 0.0789, 0.8717], ["O", 0.8642, 0.2908, 0.855], ["Al", 0.9504, 0.1555, 0.5412], ["Al", 0.8083, 0.1131, 0.3332], ["O", 0.8728, 0.4272, 0.5451], ["O", 0.1112, 0.4982, 0.1819], ["Al", 0.1864, 0.3677, 0.1716], ["Ga", 0.7322, 0.8926, 0.2014], ["Al", 0.4334, 0.672, 0.3641], ["Ga", 0.8828, 0.0205, 0.0179], ["Ga", 0.3973, 0.2422, 0.1758], ["Ga", 0.8205, 0.4559, 0.6898], ["O", 0.086, 0.2659, 0.2285], ["O", 0.4609, 0.3118, 0.0519]]}, "run_times": ["r²SCAN and HSE06 on the channel's crystal in our DFT code (8 atoms): 227 s on 16 vCPUs (AMD EPYC).", "melt, quench and vibrations of the glass with PET-MAD, 6 runs (125 atoms): 2,132 to 4,314 s each on 4 vCPUs (AMD EPYC).", "r²SCAN relaxation of the glass in our DFT code, 6 runs (125 atoms): 94 to 353 s each on 16 vCPUs (AMD EPYC, Intel Xeon).", "levels of the glass in our DFT code, once with HSE06 and twice with dielectric-dependent PBE0, 6 runs (125 atoms): 272 to 484 s each on 16 vCPUs (AMD EPYC, Intel Xeon).", "melt and quench of the insulator on the channel with PET-MAD, 10 runs (254 atoms): 808 to 1,592 s each on 16 vCPUs (AMD EPYC, Intel Xeon).", "r²SCAN relaxation of the stack in our DFT code, 10 runs (254 atoms): 238 to 955 s each on 16 vCPUs (AMD EPYC, Intel Xeon)."]}